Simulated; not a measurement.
{"formula": "Co3Mn3V2O16", "space_group": "P1", "property": "relaxed structure and formation energy", "method": {"name": "r²SCAN+U (U = 2.3 eV on Co, 1.7 eV on Mn and 1 eV on V)", "program": "dft", "known_error": "On oxides and halides with a U in our tests, it missed measured formation enthalpies by 0.03 eV per atom and volumes by 1% on average. Its competing phases and elements may have used any of our builds. Put on one zero, their energies agreed within 0.13 meV per atom in nine of ten, but about one magnetic run in fifty ended in another state."}, "notes": ["A learned potential took the relaxation's first steps, and DFT finished it. No distortion of lower symmetry was looked for, except any that an order of spins or orbitals brings, so the crystal may be unstable against one.", "The hull is built from a list of measured and predicted phases of these elements, in the same method. Most of those were relaxed by a learned potential and then loosely by DFT, which in a few left the potential's cell as it was.", "The energies of the metals with a U, and of O₂, F₂ and Cl₂, each have a shift that is fitted to measured formation enthalpies.", "A label such as Co1 counts that element's sites, in the structure's order.", "The formation energy is relative to Co's fitted energy, Mn's fitted energy, V's fitted energy and O₂'s fitted energy.", "In our tests on oxides, the gap in r²SCAN with a U missed measured ones by 0.5 eV on average, and was about as often too wide as too narrow.", "r²SCAN+U can choose the wrong magnetic order, or give one to a crystal that really has none.", "With a U, an order of the d orbitals can distort a crystal far more than it really does."], "caution": "Some of these results are doubtful; see the notes after them.", "values": {"formation_energy_eV_per_atom": -1.643, "energy_above_hull_meV_per_atom": 97, "band_gap_eV": 1.38, "gap_is_direct": false, "least_direct_gap_eV": 1.41, "density_g_per_cm3": 4.85, "volume_Å3_per_atom": 9.97, "magnetic_order": "ferromagnetic", "kind_of_order_is_decided_in_this_method": false, "net_moment_μB_per_formula_unit": 10.0, "dimensions_of_bonding": 3, "is_polar": true, "nearest_neighbours_Å": {"V–O": 1.73, "Co–O": 1.83, "Mn–O": 1.85}, "neighbours": {"Co1, Co2 and Co3": "6 O at 1.83 to 1.98 Å [CoO₆ octahedron, angles 82 to 99°]", "Mn1, Mn2 and Mn3": "6 O at 1.85 to 1.99 Å [MnO₆ octahedron, angles 82 to 100°]", "V1 and V2": "6 O at 1.73 to 2.11 Å [VO₆ octahedron, uneven bonds, angles 74 to 102°]", "O1 and O12": "2 Mn at 1.87 to 1.88 Å and 1 Co at 1.88 to 1.90 Å", "O2, O7, O10 and O16": "1 V at 1.75 to 1.81 Å, 1 Co at 1.94 to 1.95 Å and 1 Mn at 1.96 to 1.99 Å", "O3, O5, O11 and O14": "1 Mn at 1.85 to 1.87 Å, 1 Co at 1.84 to 1.88 Å and 1 V at 1.98 to 2.10 Å", "O4": "2 Mn at 1.86 Å (96° apart) and 1 V at 2.11 Å", "O6": "2 Co at 1.86 Å and 1 V at 1.96 Å", "O8 and O13": "2 Co at 1.83 to 1.89 Å and 1 Mn at 1.88 Å", "O9": "1 V at 1.81 Å and 2 Mn at 1.96 and 1.97 Å", "O15": "1 V at 1.73 Å and 2 Co at 1.94 and 1.98 Å"}, "shortest_distances_of_other_pairs_Å": {"Co–Mn": 2.75, "Co–Co": 2.77, "Mn–Mn": 2.77, "Co–V": 2.94, "Mn–V": 2.98}, "lowest_mixture_of_other_formulas": [{"formula": "MnO2", "space_group": "P4_2/mnm", "share_of_atoms": 0.375, "formation_energy_eV_per_atom": -1.836, "structure_is_from": "the Materials Project"}, {"formula": "CoV2O6", "space_group": "C2/m", "share_of_atoms": 0.375, "formation_energy_eV_per_atom": -2.125, "structure_is_from": "the Materials Project"}, {"formula": "Co3O4", "space_group": "Fd-3m", "share_of_atoms": 0.194, "formation_energy_eV_per_atom": -1.309, "structure_is_from": "the Materials Project"}, {"formula": "O2", "share_of_atoms": 0.056}], "energy_above_that_mixture_meV_per_atom": 97}, "structure": {"cell": {"a": 5.62, "b": 5.638, "c": 8.711, "alpha": 88.95, "beta": 89.3, "gamma": 60.13}, "sites": [["Co", "1a", 0, 0, 0], ["Co", "1a", 0.1654, 0.6639, 0.4965], ["Co", "1a", 0.656, 0.1727, 0.4995], ["Mn", "1a", 0.4903, 0.9993, 0.9946], ["Mn", "1a", 0.6578, 0.6615, 0.4949], ["Mn", "1a", 0.9996, 0.4906, 0.9946], ["V", "1a", 0.1577, 0.1563, 0.7078], ["V", "1a", 0.4952, 0.4867, 0.2095], ["O", "1a", 0.1649, 0.1638, 0.109], ["O", "1a", 0.1757, 0.6567, 0.1155], ["O", "1a", 0.3085, 0.875, 0.8729], ["O", "1a", 0.3123, 0.3135, 0.8727], ["O", "1a", 0.343, 0.7964, 0.3737], ["O", "1a", 0.3474, 0.3568, 0.3747], ["O", "1a", 0.4803, 0.0037, 0.6149], ["O", "1a", 0.485, 0.5011, 0.6066], ["O", "1a", 0.6571, 0.6585, 0.1162], ["O", "1a", 0.658, 0.1718, 0.1172], ["O", "1a", 0.7854, 0.357, 0.3731], ["O", "1a", 0.8304, 0.8325, 0.8941], ["O", "1a", 0.832, 0.8343, 0.3967], ["O", "1a", 0.8715, 0.3119, 0.8733], ["O", "1a", 0.9961, 0.0053, 0.6156], ["O", "1a", 0.997, 0.4888, 0.6148]], "relaxed_in": "r²SCAN+U (U = 2.3 eV on Co, 1.7 eV on Mn and 1 eV on V)", "before_relaxation": {"source": "a calculated one from the Alexandria database", "space_group": "Cm", "cell": {"a": 9.896, "b": 5.724, "c": 8.848, "beta": 90.93}, "sites": [["Co", "2a", 0, 0, 0], ["Co", "4b", 0.0855, 0.254, 0.4977], ["Mn", "2a", 0.3411, 0, 0.4991], ["Mn", "4b", 0.2546, 0.2535, 0.9964], ["V", "2a", 0.5086, 0, 0.2123], ["V", "2a", 0.8427, 0, 0.7102], ["O", "2a", 0.1635, 0, 0.4031], ["O", "2a", 0.1679, 0, 0.8947], ["O", "2a", 0.341, 0, 0.1182], ["O", "2a", 0.5096, 0, 0.6058], ["O", "2a", 0.6472, 0, 0.376], ["O", "2a", 0.6882, 0, 0.8713], ["O", "2a", 0.8368, 0, 0.1093], ["O", "2a", 0.9997, 0, 0.6139], ["O", "4b", 0.0838, 0.257, 0.1164], ["O", "4b", 0.2572, 0.2576, 0.615], ["O", "4b", 0.4096, 0.2826, 0.8731], ["O", "4b", 0.4308, 0.2196, 0.3744]]}}, "notes_on_the_results": {"notes": ["The crystal's relaxation began in space group Cm with 24 atoms in the primitive cell, and didn't keep that symmetry.", "Through its 6 O, Co1 shares edges with 4 Mn and 1 V, and corners with 2 V. Through their 6 O, Co2 and Co3 each share edges with 2 Co, 2 Mn and 1 V, and corners with 2 V. Through their 6 O, Mn1 and Mn3 each share edges with 2 Co, 2 Mn and 1 V, and corners with 2 V. Through its 6 O, Mn2 shares edges with 4 Co and 1 V, and corners with 2 V. Through its 6 O, V1 shares edges with 1 Co and 2 Mn, and corners with 4 Co and 2 Mn. Through its 6 O, V2 shares edges with 2 Co and 1 Mn, and corners with 2 Co and 4 Mn.", "The CoV₂O₆ in the mixture lies 2 meV per atom below a measured form, which is in space group P-1 (COD 2002873).", "No other structure of this formula was found to lie lower.", "The magnetic order is undecided, since the lowest states are too close to rank with confidence.", "Occupations of the d shells' natural orbitals, out of 1 for each spin, with U = 2.3 eV on Co and 1.7 eV on Mn and 1 eV on V: Co1, majority 0.99, 0.98 × 2, 0.36, 0.35 and minority 0.99, 0.98 × 2, 0.34, 0.31; Co2, majority 0.99 × 3, 0.60, 0.56 and minority 0.99 × 2, 0.45, 0.32, 0.18; Co3, majority 0.99, 0.98, 0.97, 0.36, 0.35 and minority 0.99, 0.98 × 2, 0.35, 0.32; Mn2, majority 0.99 × 3, 0.52, 0.50 and minority 0.33, 0.32, 0.14, 0.11, 0.10. Other sites are left out.", "The electrons with a U may settle in several states, and this is the lowest that a search found in this cell. The orbitals with a U have less symmetry than the starting structure, and the atoms were free to follow.", "The band gap is indirect, from a point near k = (0.32, 0.64, 0.1) to a point near k = (−0.03, 0.29, 0.18). Both edges of the gap belong to the majority spin. The least direct gap within one spin lies at a point near k = (0.32, 0.66, 0). Here k is in the reciprocal axes of the conventional cell."]}, "run_times": {"relaxation_and_ground_state": ["The learned potential PET-OMat, first guess at the structure, which DFT may not use (24 atoms): 14 s on 4 vCPUs (AMD EPYC).", "r²SCAN+U single point, 57 runs (spin-polarised): from 13 s (24 atoms, 32 k-points, light settings) to 4.3 min (48 atoms, 112 k-points) on 16 vCPUs, summing to 80 min.", "r²SCAN+U single point (24 atoms, 48 k-points, light settings): 36 s on 4 vCPUs (AMD EPYC).", "r²SCAN+U search for the lowest filling of the orbitals, 4 runs (24 atoms, spin-polarised, light settings): from 1.7 min to 32 min (both of those: 12 k-points) on 4 vCPUs (AMD EPYC), summing to 70 min.", "r²SCAN+U relaxation, 6 runs (spin-polarised): from 69 s (24 atoms, 48 k-points, 7 steps) to 14 min (24 atoms, 168 k-points, 18 steps) on 16 vCPUs (AMD EPYC), summing to 31 min.", "r²SCAN+U single point, 7 runs (24 atoms, spin-polarised): from 1.8 min (48 k-points) to 6.8 min (108 k-points, light settings) on 16 vCPUs (AMD EPYC), summing to 26 min.", "r²SCAN+U single point (24 atoms, 196 k-points, spin-polarised): 7.7 min on 32 vCPUs (AMD EPYC).", "r²SCAN+U single point, with its SCF unconverged (24 atoms, 196 k-points, spin-polarised): 9.3 min on 16 vCPUs (AMD EPYC).", "r²SCAN+U relaxation, with its SCF unconverged (24 atoms, 196 k-points, spin-polarised): 9.6 min on 16 vCPUs (AMD EPYC).", "r²SCAN+U relaxation (24 atoms, 196 k-points, spin-polarised, 10 steps): 33 min on 32 vCPUs (AMD EPYC).", "r²SCAN+U single point with band energies, 3 runs (24 atoms, 224 k-points, spin-polarised): from 56 s (bands at 30 k-points) to 88 s (bands at 53 k-points) on 16 vCPUs (AMD EPYC), summing to 3.7 min.", "Together these used 69 vCPU-hours."]}}